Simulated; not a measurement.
{"formula": "Cs2FeCrS4", "space_group": "Fddd", "property": "refractive index and optical absorption", "method": {"name": "r²SCAN+rVV10 by independent particles, moved to HSE06's gap, without excitons, local fields, phonons or spin–orbit coupling", "program": "dft", "known_error": "We have no test on magnets, and in our tests on 54 other crystals with direct gaps over 1.2 eV, it missed the refractive index measured below the gap by 3% on average."}, "notes": ["HSE06 can open a false gap in a magnetic chalcogenide, pnictide or intermetallic compound of V, Cr, Fe, Co or Ni that is really a metal, or make a real gap far too wide: in one of our tests three times the measured one.", "The onsets share the error of HSE06's gap. In our tests on 44 magnetic insulators of 3d metals, HSE06 missed the measured gap, mostly an edge of absorption, by 0.7 eV on average, and was usually too wide.", "Coordinates of k are in the reciprocal axes of the conventional cell.", "The remaining notes are on the crystal's structure and ground state.", "r²SCAN's large moments can open a gap in a chalcogenide or pnictide of Fe, Co or Ni that is really a metal, as FeSe is, though a real gap may also be over twice as wide.", "r²SCAN+rVV10 can choose the wrong magnetic order, or give one to a crystal that really has none."], "caution": "Some of these results are doubtful; see the notes after them.", "values": {"refractive_index_at_long_wavelengths": 2.2, "electronic_permittivity": 4.82, "refractive_index_at_589_nm": 2.44, "refractive_index_at_589_nm_by_polarisation": {"along a": 2.82, "along b": 2.24, "along c": 2.25}, "birefringence_at_long_wavelengths": 0.412, "birefringence_at_589_nm": 0.576, "abbe_number": null, "onset_of_direct_absorption_at_1_per_μm_eV": 2.04, "onset_above_band_gap_eV": 0.13, "onset_of_direct_absorption_at_10_per_μm_eV": 2.84, "direct_absorption_at_589_nm_per_μm": 4.3, "efficiency_of_an_ideal_solar_cell_0.5_μm_thick_by_direct_absorption_percent": 17.9}, "structure": {"origin_choice": 2, "cell": {"a": 5.557, "b": 13.699, "c": 24.361}, "sites": [["Cs", "16g", 0.125, 0.125, 0.4483], ["Fe", "8a", 0.125, 0.125, 0.125], ["Cr", "8b", 0.125, 0.125, 0.625], ["S", "32h", 0.1177, 0.285, 0.9251]], "relaxed_in": "r²SCAN+rVV10", "starting_structure": "a calculated one from the Alexandria database"}, "ground_state": {"method": "r²SCAN+rVV10", "program": "dft", "energy_above_hull_meV_per_atom": 12, "magnetic_order": "antiferromagnetic", "kind_of_order_is_decided_in_this_method": false}, "notes_on_the_results": {"notes": ["Every transition is moved up by 1.17 eV, which makes the least direct gap 2.04 eV, as in HSE06. The band gap in HSE06 is 1.91 eV, and without phonons nothing is absorbed between the two.", "The transition across r²SCAN+rVV10's least direct gap, at a point near k = (0.48, 0.01, 0.01), is weak: its Kane energy 2|p|²/m is 0.04 eV, as a mean over polarisations (0.00 along a, 0.11 along b and 0.02 along c). No transition at that point up to 3.0 eV higher has a mean Kane energy of 1 eV.", "Some polarisation reaches 1 per μm at 2.04 eV, and at 2.46 eV all of them do, a spread of 0.42 eV. By axis, it is first reached at 2.46 eV along a, 2.04 eV along b and 2.04 eV along c.", "Up to 9 eV, the mean ε₂, smoothed by 0.1 eV, has 6 peaks, of which the lowest in energy and the most prominent are 0.75 at 2.2 eV, 5.2 at 3.0 eV, 6.2 at 4.5 eV and 4.5 at 6.2 eV.", "Light of 589 nm lies above the direct gap, so the index there is the real part of a complex one, which we haven't tested and which can change fast with the wavelength. The mean index rises by 0.0961 from 656 to 486 nm, for an Abbe number of 14.9, which doesn't count, since the crystal absorbs at or near those wavelengths.", "Sunlight (AM1.5G) offers 16.7 mA/cm² above the band gap of 1.91 eV, of which a film 500 nm thick on a mirror, with no reflection at its front, absorbs 12.2 by direct transitions. With only the radiative loss of a perfect absorber with that gap, a film's efficiency would be 17.9%. That is as uncertain as the absorption near the edge.", "The shift exceeds the gap that it corrects, so the strength of the absorption near the edge is uncertain. Where that absorption is strong, the index is uncertain too, even at long wavelengths. In a magnet one shift for all transitions is crude, and those within an ion's own shell, which colour many such crystals, are missing.", "The remaining notes are on the crystal's structure and ground state.", "The magnetic order is undecided, since the lowest states are too close to rank with confidence.", "The gap depends on the order: in r²SCAN+rVV10 and on the same k-points, another state, with a net moment of 2.0 μB per formula unit, has a gap that is 0.08 eV narrower."]}, "run_times": {"this_property": ["HSE06 single point with band energies (16 atoms, 24 k-points, bands at 2 k-points, spin-polarised): 84 s on 16 vCPUs (AMD EPYC).", "r²SCAN+rVV10 single point with independent-particle optics (16 atoms, 80 k-points, 40-point k-mesh for the optics, 174 bands, k·p interpolation between the k-points, spin-polarised): 53 s on 16 vCPUs (AMD EPYC).", "r²SCAN+rVV10 single point with independent-particle optics (16 atoms, 80 k-points, 1 k-point for the optics, 46 empty bands, spin-polarised): 93 s on 16 vCPUs (AMD EPYC).", "Together these used 61 vCPU-minutes."]}}